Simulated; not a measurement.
{"formula": "Ca6Mg23", "space_group": "Fm-3m", "property": "relaxed structure and formation energy", "method": {"name": "r²SCAN", "program": "dft", "known_error": "On alloys and other crystals with few anions or none in our tests, it missed measured formation enthalpies by 0.05 eV per atom and volumes by 1.5% on average. Its competing phases and elements may have used any of our builds. Put on one zero, their energies agreed within 0.13 meV per atom in nine of ten, but about one magnetic run in fifty ended in another state."}, "notes": ["A learned potential took the relaxation's first steps, and DFT finished it. No distortion of lower symmetry was looked for, except any that an order of spins or orbitals brings, so the crystal may be unstable against one.", "The hull is built from a list of measured and predicted phases of these elements, in the same method. Most of those were relaxed by a learned potential and then loosely by DFT, which in a few left the potential's cell as it was.", "The states at the Fermi level are averaged over about 0.1 eV.", "A label such as Mg1 counts that element's sites, in the structure's order.", "The formation energy is relative to fcc Ca and hcp Mg.", "Our list of phases has no other structure of this formula, so none was compared."], "structure": {"cell": {"a": 14.551}, "sites": [["Ca", "24e", 0.2968, 0, 0], ["Mg", "4a", 0, 0, 0], ["Mg", "24d", 0, 0.25, 0.25], ["Mg", "32f", 0.1209, 0.1209, 0.1209], ["Mg", "32f", 0.3277, 0.3277, 0.3277]], "relaxed_in": "r²SCAN", "before_relaxation": {"source": "a calculated one from the Alexandria database", "space_group": "Fm-3m", "cell": {"a": 14.573}, "sites": [["Ca", "24e", 0.295, 0, 0], ["Mg", "4a", 0, 0, 0], ["Mg", "24d", 0, 0.25, 0.25], ["Mg", "32f", 0.1211, 0.1211, 0.1211], ["Mg", "32f", 0.3286, 0.3286, 0.3286]]}}, "values": {"formation_energy_eV_per_atom": -0.075, "energy_above_hull_meV_per_atom": 6, "cohesive_energy_eV_per_atom": 1.86, "band_gap_eV": 0.0, "states_at_fermi_level_per_eV_per_atom": 0.56, "unenhanced_sommerfeld_coefficient_mJ_per_K2_per_mol_of_atoms": 1.32, "density_g_per_cm3": 1.72, "volume_Å3_per_atom": 26.56, "magnetic_order": "none", "dimensions_of_bonding": 3, "is_polar": false, "nearest_neighbours_Å": {"Mg–Mg": 2.97, "Ca–Mg": 3.57}, "neighbours": {"Ca": "12 Mg (8 at 3.57 and 4 at 3.70 Å) and 4 Ca at 4.18 Å", "Mg1": "8 Mg at 3.05 Å [cube]", "Mg2": "8 Mg (4 at 2.97 and 4 at 3.19 Å) and 4 Ca at 3.70 Å [icosahedron]", "Mg3": "10 Mg (1 at 3.05, 6 at 3.19 and 3 at 3.52 Å) and 3 Ca at 3.57 Å", "Mg4": "9 Mg (3 at 2.97, 3 at 3.19 and 3 at 3.20 Å) and 3 Ca at 3.57 Å [icosahedron]"}, "lowest_mixture_of_other_formulas": [{"formula": "CaMg2", "space_group": "P6_3/mmc", "share_of_atoms": 0.621, "formation_energy_eV_per_atom": -0.131, "structure_is_from": "the Materials Project"}, {"formula": "Mg", "share_of_atoms": 0.379}], "energy_above_that_mixture_meV_per_atom": 6}, "notes_on_the_results": {"notes": ["The relaxed crystal is itself among the listed phases, one built by analogy with a form of Sr₆Mg₂₃.", "No lower state came from starting with parallel or opposed spins."]}, "run_times": {"relaxation_and_ground_state": ["The learned potential PET-MAD, first guess at the structure, which DFT may not use (29 atoms): 11 s on 4 vCPUs (Intel Xeon).", "r²SCAN single point, 2 runs (29 atoms): 12 s (4×4×4 k-mesh, light settings) and 28 s (16 k-points, spin-polarised) on 4 vCPUs (AMD EPYC).", "r²SCAN single point, 8 runs: from 9 s (29 atoms, 5×5×5 k-mesh) to 75 s (29 atoms, 4×4×4 k-mesh, spin-polarised, light settings) on 16 vCPUs, summing to 3.7 min.", "r²SCAN relaxation (29 atoms, 4×4×4 k-mesh, 4 steps): 11 s on 16 vCPUs (AMD EPYC).", "r²SCAN single point with band energies (29 atoms, 4×4×4 k-mesh, bands at 32 k-points): 16 s on 16 vCPUs (AMD EPYC).", "Together these used 70 vCPU-minutes."]}}